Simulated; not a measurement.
{"series": "On MgF₂(110), SiL₄ hands one L to one Mg atom, and leaves with one of the surface's halogen atoms", "what_changes": "the ligand L", "about": "These values are gathered from the members' own records, and the series may have further members that aren't given here. A pair of members is compared in the methods that have both. The methods disagree on it if two put it in opposite orders, each by more than any stated margin, and it's otherwise too close to tell if one is within that margin. Signs are counted likewise. A percentage is null where the mean size is within the margin. Agreement between methods doesn't show that they're right.", "quantities": [{"quantity": "the barrier from the lowest earlier minimum on the surface to the saddle, in eV", "methods_and_checks": ["A model of a step in thermal atomic layer etching. Materials and reagents are varied systematically, so this pair needn't be a known or workable etch. A star marks what is bound to the surface. Each gas is the one written molecule, though some would condense or form dimers, as those of Al and Ga do strongly. Plane-wave PAW DFT on slabs in the DFT code, with no zero-point terms. A learned potential proposed the structures, r²SCAN+rVV10 converged them, and any other method is a single point on those. This sort missed our check against the temperatures at which chlorosilanes begin to exchange Cl for F on fluoride powders, which tests only an order. Over 14 cases, the path's highest point over the free reagent in r²SCAN+rVV10 put 16 of 22 like pairs (73%) in the measured order, where the mark was 75% and chance gives 50%. No other reagent or sort of surface was tested. Si(CH₃)₄, which doesn't react, lay above SiCl₄ on 5 of the 5 fluorides that have both values, where the mark was 5 of 6. No single step's measured barrier was found. RPBE has no dispersion term, so can put a state that dispersion binds, as it does a large adsorbed molecule, far too high. The methods' agreement is therefore also counted without it. A search with twice the effort and another seed led DFT to a highest saddle or a product over 0.1 eV lower in 8 of 28 repeated cases (by up to 1.19 eV), and to another sort of outcome in 3. On bare oxides alone, it found a lower one in 4 of 7. "], "members": [{"member": "Br", "note": "F* + SiBr₄ → Br* + SiFBr₃. Si goes to a bridging F that isn't bonded to that Mg atom. Once the gas had left, the ligand moved to another atom.", "r²SCAN+rVV10": 0.68, "HSE06-D3(BJ)": 0.7, "rev-vdW-DF2": 0.65, "RPBE": 0.8, "ωB97M-V": 0.66}, {"member": "CH₃", "note": "F* + Si(CH₃)₄ → CH₃* + SiF(CH₃)₃. Si goes to a bridging F that isn't bonded to that Mg atom. Once the gas had left, the ligand moved to another atom.", "r²SCAN+rVV10": 2.52, "HSE06-D3(BJ)": 2.58, "rev-vdW-DF2": 2.44, "RPBE": 2.64, "ωB97M-V": 2.53}, {"member": "Cl", "note": "F* + SiCl₄ → Cl* + SiFCl₃. Si goes to a bridging F that isn't bonded to that Mg atom. Once the gas had left, the ligand moved to another atom.", "r²SCAN+rVV10": 0.7, "HSE06-D3(BJ)": 0.71, "rev-vdW-DF2": 0.68, "RPBE": 0.82, "ωB97M-V": 0.68}], "agreement": {"margin": 0.03, "all methods but RPBE": {"on_each_member's_sign": {"agree": 3, "disagree": 0}, "on_each_pair's_order": {"agree": 2, "disagree": 0, "too_close_to_tell": 1}}, "all methods": {"on_each_member's_sign": {"agree": 3, "disagree": 0}, "on_each_pair's_order": {"agree": 2, "disagree": 0, "too_close_to_tell": 1}}, "HSE06-D3(BJ) against r²SCAN+rVV10": {"on_each_member's_sign": {"agree": 3, "disagree": 0}, "on_each_pair's_order": {"agree": 2, "disagree": 0, "too_close_to_tell": 1}, "mean_difference": 0.03, "mean_absolute_difference_as_percent_of_the_mean_size": 2.3, "mean_absolute_difference_in_changes_between_members_as_percent_of_their_mean_size": 2.7}, "rev-vdW-DF2 against r²SCAN+rVV10": {"on_each_member's_sign": {"agree": 3, "disagree": 0}, "on_each_pair's_order": {"agree": 2, "disagree": 0, "too_close_to_tell": 1}, "mean_difference": -0.0433, "mean_absolute_difference_as_percent_of_the_mean_size": 3.3, "mean_absolute_difference_in_changes_between_members_as_percent_of_their_mean_size": 3.3}, "ωB97M-V against r²SCAN+rVV10": {"on_each_member's_sign": {"agree": 3, "disagree": 0}, "on_each_pair's_order": {"agree": 2, "disagree": 0, "too_close_to_tell": 1}, "mean_difference": -0.01, "mean_absolute_difference_as_percent_of_the_mean_size": 1.3, "mean_absolute_difference_in_changes_between_members_as_percent_of_their_mean_size": 1.6}, "RPBE against r²SCAN+rVV10": {"on_each_member's_sign": {"agree": 3, "disagree": 0}, "on_each_pair's_order": {"agree": 2, "disagree": 0, "too_close_to_tell": 1}, "mean_difference": 0.12, "mean_absolute_difference_as_percent_of_the_mean_size": 9.2, "mean_absolute_difference_in_changes_between_members_as_percent_of_their_mean_size": 0.0}}}, {"quantity": "the largest rise on the whole way from the reactants to the products, any desorption included, in eV", "methods_and_checks": ["A model of a step in thermal atomic layer etching. Materials and reagents are varied systematically, so this pair needn't be a known or workable etch. A star marks what is bound to the surface. Each gas is the one written molecule, though some would condense or form dimers, as those of Al and Ga do strongly. Plane-wave PAW DFT on slabs in the DFT code, with no zero-point terms. A learned potential proposed the structures, r²SCAN+rVV10 converged them, and any other method is a single point on those. This sort missed our check against the temperatures at which chlorosilanes begin to exchange Cl for F on fluoride powders, which tests only an order. Over 14 cases, the path's highest point over the free reagent in r²SCAN+rVV10 put 16 of 22 like pairs (73%) in the measured order, where the mark was 75% and chance gives 50%. No other reagent or sort of surface was tested. Si(CH₃)₄, which doesn't react, lay above SiCl₄ on 5 of the 5 fluorides that have both values, where the mark was 5 of 6. No single step's measured barrier was found. RPBE has no dispersion term, so can put a state that dispersion binds, as it does a large adsorbed molecule, far too high. The methods' agreement is therefore also counted without it. A search with twice the effort and another seed led DFT to a highest saddle or a product over 0.1 eV lower in 8 of 28 repeated cases (by up to 1.19 eV), and to another sort of outcome in 3. On bare oxides alone, it found a lower one in 4 of 7. "], "members": [{"member": "Br", "note": "F* + SiBr₄ → Br* + SiFBr₃. Si goes to a bridging F that isn't bonded to that Mg atom. Once the gas had left, the ligand moved to another atom. In r²SCAN+rVV10 it is the leaving molecule's desorption (with any later settling of the surface), after the exchange, from the most strongly bound state that a separate search found, into which no path was calculated. Along the path alone it's 0.68 eV.", "r²SCAN+rVV10": 1.01, "HSE06-D3(BJ)": 1.12, "rev-vdW-DF2": 0.83, "RPBE": 1.05, "ωB97M-V": 1.0}, {"member": "CH₃", "note": "F* + Si(CH₃)₄ → CH₃* + SiF(CH₃)₃. Si goes to a bridging F that isn't bonded to that Mg atom. Once the gas had left, the ligand moved to another atom.", "r²SCAN+rVV10": 2.52, "HSE06-D3(BJ)": 2.58, "rev-vdW-DF2": 2.44, "RPBE": 2.76, "ωB97M-V": 2.53}, {"member": "Cl", "note": "F* + SiCl₄ → Cl* + SiFCl₃. Si goes to a bridging F that isn't bonded to that Mg atom. Once the gas had left, the ligand moved to another atom. In r²SCAN+rVV10 it is the leaving molecule's desorption (with any later settling of the surface), after the exchange, from the most strongly bound state that a separate search found, into which no path was calculated. Along the path alone it's 0.70 eV.", "r²SCAN+rVV10": 0.94, "HSE06-D3(BJ)": 0.98, "rev-vdW-DF2": 0.76, "RPBE": 1.05, "ωB97M-V": 0.91}], "agreement": {"margin": 0.03, "all methods but RPBE": {"on_each_member's_sign": {"agree": 3, "disagree": 0}, "on_each_pair's_order": {"agree": 3, "disagree": 0}}, "all methods": {"on_each_member's_sign": {"agree": 3, "disagree": 0}, "on_each_pair's_order": {"agree": 2, "disagree": 0, "too_close_to_tell": 1}}, "HSE06-D3(BJ) against r²SCAN+rVV10": {"on_each_member's_sign": {"agree": 3, "disagree": 0}, "on_each_pair's_order": {"agree": 3, "disagree": 0}, "mean_difference": 0.07, "mean_absolute_difference_as_percent_of_the_mean_size": 4.7, "mean_absolute_difference_in_changes_between_members_as_percent_of_their_mean_size": 4.4}, "rev-vdW-DF2 against r²SCAN+rVV10": {"on_each_member's_sign": {"agree": 3, "disagree": 0}, "on_each_pair's_order": {"agree": 3, "disagree": 0}, "mean_difference": -0.147, "mean_absolute_difference_as_percent_of_the_mean_size": 9.8, "mean_absolute_difference_in_changes_between_members_as_percent_of_their_mean_size": 6.3}, "ωB97M-V against r²SCAN+rVV10": {"on_each_member's_sign": {"agree": 3, "disagree": 0}, "on_each_pair's_order": {"agree": 3, "disagree": 0}, "mean_difference": -0.01, "mean_absolute_difference_as_percent_of_the_mean_size": 1.1, "mean_absolute_difference_in_changes_between_members_as_percent_of_their_mean_size": 2.5}, "RPBE against r²SCAN+rVV10": {"on_each_member's_sign": {"agree": 3, "disagree": 0}, "on_each_pair's_order": {"agree": 2, "disagree": 0, "too_close_to_tell": 1}, "mean_difference": 0.13, "mean_absolute_difference_as_percent_of_the_mean_size": 8.7, "mean_absolute_difference_in_changes_between_members_as_percent_of_their_mean_size": 12.7}}}, {"quantity": "the saddle's energy from the gas, in eV", "methods_and_checks": ["A model of a step in thermal atomic layer etching. Materials and reagents are varied systematically, so this pair needn't be a known or workable etch. A star marks what is bound to the surface. Each gas is the one written molecule, though some would condense or form dimers, as those of Al and Ga do strongly. Plane-wave PAW DFT on slabs in the DFT code, with no zero-point terms. A learned potential proposed the structures, r²SCAN+rVV10 converged them, and any other method is a single point on those. This sort missed our check against the temperatures at which chlorosilanes begin to exchange Cl for F on fluoride powders, which tests only an order. Over 14 cases, the path's highest point over the free reagent in r²SCAN+rVV10 put 16 of 22 like pairs (73%) in the measured order, where the mark was 75% and chance gives 50%. No other reagent or sort of surface was tested. Si(CH₃)₄, which doesn't react, lay above SiCl₄ on 5 of the 5 fluorides that have both values, where the mark was 5 of 6. No single step's measured barrier was found. RPBE has no dispersion term, so can put a state that dispersion binds, as it does a large adsorbed molecule, far too high. The methods' agreement is therefore also counted without it. A search with twice the effort and another seed led DFT to a highest saddle or a product over 0.1 eV lower in 8 of 28 repeated cases (by up to 1.19 eV), and to another sort of outcome in 3. On bare oxides alone, it found a lower one in 4 of 7. "], "members": [{"member": "Br", "note": "F* + SiBr₄ → Br* + SiFBr₃. Si goes to a bridging F that isn't bonded to that Mg atom. Once the gas had left, the ligand moved to another atom.", "r²SCAN+rVV10": -0.09, "HSE06-D3(BJ)": -0.22, "rev-vdW-DF2": 0.05, "RPBE": 1.05, "ωB97M-V": -0.1}, {"member": "CH₃", "note": "F* + Si(CH₃)₄ → CH₃* + SiF(CH₃)₃. Si goes to a bridging F that isn't bonded to that Mg atom. Once the gas had left, the ligand moved to another atom.", "r²SCAN+rVV10": 1.58, "HSE06-D3(BJ)": 1.6, "rev-vdW-DF2": 1.7, "RPBE": 2.76, "ωB97M-V": 1.62}, {"member": "Cl", "note": "F* + SiCl₄ → Cl* + SiFCl₃. Si goes to a bridging F that isn't bonded to that Mg atom. Once the gas had left, the ligand moved to another atom.", "r²SCAN+rVV10": -0.03, "HSE06-D3(BJ)": -0.1, "rev-vdW-DF2": 0.11, "RPBE": 1.05, "ωB97M-V": -0.04}], "agreement": {"margin": 0.03, "all methods but RPBE": {"on_each_member's_sign": {"agree": 1, "disagree": 2}, "on_each_pair's_order": {"agree": 3, "disagree": 0}}, "all methods": {"on_each_member's_sign": {"agree": 1, "disagree": 2}, "on_each_pair's_order": {"agree": 2, "disagree": 0, "too_close_to_tell": 1}}, "HSE06-D3(BJ) against r²SCAN+rVV10": {"on_each_member's_sign": {"agree": 2, "disagree": 0, "too_close_to_tell": 1}, "on_each_pair's_order": {"agree": 3, "disagree": 0}, "mean_difference": -0.06, "mean_absolute_difference_as_percent_of_the_mean_size": 12.9, "mean_absolute_difference_in_changes_between_members_as_percent_of_their_mean_size": 9.0}, "rev-vdW-DF2 against r²SCAN+rVV10": {"on_each_member's_sign": {"agree": 1, "disagree": 1, "too_close_to_tell": 1}, "on_each_pair's_order": {"agree": 3, "disagree": 0}, "mean_difference": 0.133, "mean_absolute_difference_as_percent_of_the_mean_size": 23.5, "mean_absolute_difference_in_changes_between_members_as_percent_of_their_mean_size": 1.2}, "ωB97M-V against r²SCAN+rVV10": {"on_each_member's_sign": {"agree": 2, "disagree": 0, "too_close_to_tell": 1}, "on_each_pair's_order": {"agree": 3, "disagree": 0}, "mean_difference": 0.00667, "mean_absolute_difference_as_percent_of_the_mean_size": 3.5, "mean_absolute_difference_in_changes_between_members_as_percent_of_their_mean_size": 3.0}, "RPBE against r²SCAN+rVV10": {"on_each_member's_sign": {"agree": 1, "disagree": 1, "too_close_to_tell": 1}, "on_each_pair's_order": {"agree": 2, "disagree": 0, "too_close_to_tell": 1}, "mean_difference": 1.13, "mean_absolute_difference_as_percent_of_the_mean_size": 200.0, "mean_absolute_difference_in_changes_between_members_as_percent_of_their_mean_size": 6.0}}}, {"quantity": "the adsorption energy, in eV", "methods_and_checks": ["A model of a step in thermal atomic layer etching. Materials and reagents are varied systematically, so this pair needn't be a known or workable etch. A star marks what is bound to the surface. Each gas is the one written molecule, though some would condense or form dimers, as those of Al and Ga do strongly. Plane-wave PAW DFT on slabs in the DFT code, with no zero-point terms. A learned potential proposed the structures, r²SCAN+rVV10 converged them, and any other method is a single point on those. This sort missed our check against the temperatures at which chlorosilanes begin to exchange Cl for F on fluoride powders, which tests only an order. Over 14 cases, the path's highest point over the free reagent in r²SCAN+rVV10 put 16 of 22 like pairs (73%) in the measured order, where the mark was 75% and chance gives 50%. No other reagent or sort of surface was tested. Si(CH₃)₄, which doesn't react, lay above SiCl₄ on 5 of the 5 fluorides that have both values, where the mark was 5 of 6. No single step's measured barrier was found. RPBE has no dispersion term, so can put a state that dispersion binds, as it does a large adsorbed molecule, far too high. The methods' agreement is therefore also counted without it. A search with twice the effort and another seed led DFT to a highest saddle or a product over 0.1 eV lower in 8 of 28 repeated cases (by up to 1.19 eV), and to another sort of outcome in 3. On bare oxides alone, it found a lower one in 4 of 7. "], "members": [{"member": "Br", "note": "F* + SiBr₄ → Br* + SiFBr₃. Once the gas had left, the ligand moved to another atom.", "r²SCAN+rVV10": -0.77, "HSE06-D3(BJ)": -0.92, "rev-vdW-DF2": -0.6, "RPBE": 0.25, "ωB97M-V": -0.76}, {"member": "CH₃", "note": "F* + Si(CH₃)₄ → CH₃* + SiF(CH₃)₃. Once the gas had left, the ligand moved to another atom.", "r²SCAN+rVV10": -0.93, "HSE06-D3(BJ)": -0.98, "rev-vdW-DF2": -0.74, "RPBE": 0.13, "ωB97M-V": -0.91}, {"member": "Cl", "note": "F* + SiCl₄ → Cl* + SiFCl₃. Once the gas had left, the ligand moved to another atom.", "r²SCAN+rVV10": -0.73, "HSE06-D3(BJ)": -0.81, "rev-vdW-DF2": -0.57, "RPBE": 0.23, "ωB97M-V": -0.71}], "agreement": {"margin": 0.03, "all methods but RPBE": {"on_each_member's_sign": {"agree": 3, "disagree": 0}, "on_each_pair's_order": {"agree": 2, "disagree": 0, "too_close_to_tell": 1}}, "all methods": {"on_each_member's_sign": {"agree": 0, "disagree": 3}, "on_each_pair's_order": {"agree": 2, "disagree": 0, "too_close_to_tell": 1}}, "HSE06-D3(BJ) against r²SCAN+rVV10": {"on_each_member's_sign": {"agree": 3, "disagree": 0}, "on_each_pair's_order": {"agree": 3, "disagree": 0}, "mean_difference": -0.0933, "mean_absolute_difference_as_percent_of_the_mean_size": 11.5, "mean_absolute_difference_in_changes_between_members_as_percent_of_their_mean_size": 50.0}, "rev-vdW-DF2 against r²SCAN+rVV10": {"on_each_member's_sign": {"agree": 3, "disagree": 0}, "on_each_pair's_order": {"agree": 2, "disagree": 0, "too_close_to_tell": 1}, "mean_difference": 0.173, "mean_absolute_difference_as_percent_of_the_mean_size": 21.4, "mean_absolute_difference_in_changes_between_members_as_percent_of_their_mean_size": 15.0}, "ωB97M-V against r²SCAN+rVV10": {"on_each_member's_sign": {"agree": 3, "disagree": 0}, "on_each_pair's_order": {"agree": 3, "disagree": 0}, "mean_difference": 0.0167, "mean_absolute_difference_as_percent_of_the_mean_size": 2.1, "mean_absolute_difference_in_changes_between_members_as_percent_of_their_mean_size": 5.0}, "RPBE against r²SCAN+rVV10": {"on_each_member's_sign": {"agree": 0, "disagree": 3}, "on_each_pair's_order": {"agree": 2, "disagree": 0, "too_close_to_tell": 1}, "mean_difference": 1.01, "mean_absolute_difference_as_percent_of_the_mean_size": 125.1, "mean_absolute_difference_in_changes_between_members_as_percent_of_their_mean_size": 50.0}}}, {"quantity": "the reaction energy, in eV", "methods_and_checks": ["A model of a step in thermal atomic layer etching. Materials and reagents are varied systematically, so this pair needn't be a known or workable etch. A star marks what is bound to the surface. Each gas is the one written molecule, though some would condense or form dimers, as those of Al and Ga do strongly. Plane-wave PAW DFT on slabs in the DFT code, with no zero-point terms. A learned potential proposed the structures, r²SCAN+rVV10 converged them, and any other method is a single point on those. This sort missed our check against the temperatures at which chlorosilanes begin to exchange Cl for F on fluoride powders, which tests only an order. Over 14 cases, the path's highest point over the free reagent in r²SCAN+rVV10 put 16 of 22 like pairs (73%) in the measured order, where the mark was 75% and chance gives 50%. No other reagent or sort of surface was tested. Si(CH₃)₄, which doesn't react, lay above SiCl₄ on 5 of the 5 fluorides that have both values, where the mark was 5 of 6. No single step's measured barrier was found. RPBE has no dispersion term, so can put a state that dispersion binds, as it does a large adsorbed molecule, far too high. The methods' agreement is therefore also counted without it. A search with twice the effort and another seed led DFT to a highest saddle or a product over 0.1 eV lower in 8 of 28 repeated cases (by up to 1.19 eV), and to another sort of outcome in 3. On bare oxides alone, it found a lower one in 4 of 7. "], "members": [{"member": "Br", "note": "F* + SiBr₄ → Br* + SiFBr₃. Once the gas had left, the ligand moved to another atom. A first search with the ligand held on the reacting atom put it 0.6 eV higher in r²SCAN+rVV10.", "r²SCAN+rVV10": -0.16, "HSE06-D3(BJ)": -0.19, "rev-vdW-DF2": 0.0, "RPBE": 0.16, "ωB97M-V": -0.18}, {"member": "CH₃", "note": "F* + Si(CH₃)₄ → CH₃* + SiF(CH₃)₃. Once the gas had left, the ligand moved to another atom. A first search with the ligand held on the reacting atom put it 0.5 eV higher in r²SCAN+rVV10.", "r²SCAN+rVV10": 1.36, "HSE06-D3(BJ)": 1.34, "rev-vdW-DF2": 1.37, "RPBE": 1.43, "ωB97M-V": 1.34}, {"member": "Cl", "note": "F* + SiCl₄ → Cl* + SiFCl₃. Once the gas had left, the ligand moved to another atom. A first search with the ligand held on the reacting atom put it 0.5 eV higher in r²SCAN+rVV10.", "r²SCAN+rVV10": -0.19, "HSE06-D3(BJ)": -0.21, "rev-vdW-DF2": -0.06, "RPBE": 0.07, "ωB97M-V": -0.2}], "agreement": {"margin": 0.03, "all methods but RPBE": {"on_each_member's_sign": {"agree": 2, "disagree": 0, "too_close_to_tell": 1}, "on_each_pair's_order": {"agree": 2, "disagree": 0, "too_close_to_tell": 1}}, "all methods": {"on_each_member's_sign": {"agree": 1, "disagree": 2}, "on_each_pair's_order": {"agree": 2, "disagree": 0, "too_close_to_tell": 1}}, "HSE06-D3(BJ) against r²SCAN+rVV10": {"on_each_member's_sign": {"agree": 3, "disagree": 0}, "on_each_pair's_order": {"agree": 2, "disagree": 0, "too_close_to_tell": 1}, "mean_difference": -0.0233, "mean_absolute_difference_as_percent_of_the_mean_size": 4.1, "mean_absolute_difference_in_changes_between_members_as_percent_of_their_mean_size": 0.6}, "rev-vdW-DF2 against r²SCAN+rVV10": {"on_each_member's_sign": {"agree": 2, "disagree": 0, "too_close_to_tell": 1}, "on_each_pair's_order": {"agree": 2, "disagree": 0, "too_close_to_tell": 1}, "mean_difference": 0.1, "mean_absolute_difference_as_percent_of_the_mean_size": 17.5, "mean_absolute_difference_in_changes_between_members_as_percent_of_their_mean_size": 9.7}, "ωB97M-V against r²SCAN+rVV10": {"on_each_member's_sign": {"agree": 3, "disagree": 0}, "on_each_pair's_order": {"agree": 2, "disagree": 0, "too_close_to_tell": 1}, "mean_difference": -0.0167, "mean_absolute_difference_as_percent_of_the_mean_size": 2.9, "mean_absolute_difference_in_changes_between_members_as_percent_of_their_mean_size": 0.6}, "RPBE against r²SCAN+rVV10": {"on_each_member's_sign": {"agree": 1, "disagree": 2}, "on_each_pair's_order": {"agree": 2, "disagree": 0, "too_close_to_tell": 1}, "mean_difference": 0.217, "mean_absolute_difference_as_percent_of_the_mean_size": 38.0, "mean_absolute_difference_in_changes_between_members_as_percent_of_their_mean_size": 16.1}}}]}